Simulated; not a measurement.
{"material": "amorphous Ge₂₄Te₄₀Se₃₆", "nominal_atomic_percent": {"Ge": 24.0, "Se": 36.0, "Te": 40.0}, "how_its_cells_were_made": "A learned potential (a NEP) cooled 6 melts of about 100 atoms (starting temperature 1200 K) at 0.7 K/ps, under 0.3 GPa, and another, PET-MAD, annealed them. VASP, in r²SCAN+rVV10 without spin, then relaxed each glass's atoms and volume at 0 K. The melts were cooled under a load, which was chosen to bring six trial glasses near their measured densities. So fast a quench leaves more disorder than a real glass has, and the composition may really crystallise or unmix.", "cell": "Number 1 of 6. One cell's values scatter about the glass's.", "atoms_in_the_cell": {"Ge": 24, "Se": 36, "Te": 40}, "structure": {"method": "A learned potential's quench, last relaxed in r²SCAN+rVV10 by our DFT code.", "cubic_cell_side_angstrom": 14.93, "positions_angstrom": {"Ge": [[11.62, 13.86, 8.22], [8.48, 13.91, 12.6], [10.06, 1.34, 13.98], [0.26, 14.24, 8.64], [3.84, 10.35, 10.67], [14.53, 10.96, 3.7], [6.37, 11.92, 11.45], [13.66, 11.56, 10.46], [2.32, 7.79, 11.17], [13.43, 10.95, 14.35], [11.47, 9.01, 11.97], [7.06, 7.55, 0.05], [9.46, 8.06, 2.68], [2.06, 4.91, 9.58], [3.1, 11.36, 2.68], [8.47, 1.07, 2.85], [4.41, 8.14, 1.57], [7.03, 8.2, 5.5], [9.35, 6.7, 11.88], [12.12, 7.37, 5.01], [4.41, 5.04, 10.5], [5.92, 5.21, 7.12], [1.05, 9.01, 1.04], [8.79, 6.56, 5.69]], "Se": [[0.59, 11.91, 8.99], [9.34, 8.91, 10.93], [4.62, 13.12, 2.21], [11.19, 10.68, 13.6], [10.46, 7.98, 6.58], [2.12, 9.86, 12.28], [14.1, 7.8, 6.06], [4.14, 6.65, 12.24], [11.56, 11.73, 9.31], [9.22, 8.46, 0.38], [0.6, 6.2, 11.04], [5.42, 9.28, 14.7], [4.02, 9.35, 3.58], [2.25, 10.99, 0.51], [4.36, 12.62, 10.33], [4.48, 3.31, 7.28], [5.98, 6.39, 1.84], [14.37, 8.75, 14.25], [8.6, 1.28, 12.08], [2.41, 7.06, 0.78], [8.4, 12.7, 10.55], [13.47, 9.17, 10.69], [5.11, 6.76, 5.45], [11.77, 8.49, 2.92], [10.25, 13.89, 14.23], [11.55, 6.79, 12.81], [1.56, 12.25, 4.24], [0.26, 8.72, 3.24], [7.72, 9.41, 3.56], [13.17, 0.14, 9.58], [11.67, 5.0, 4.55], [7.49, 5.99, 13.23], [6.01, 9.6, 11.32], [6.6, 12.84, 13.64], [5.95, 6.35, 9.23], [9.15, 5.82, 3.41]], "Te": [[1.54, 5.22, 3.45], [12.85, 4.81, 1.22], [6.49, 12.67, 3.91], [4.02, 3.4, 3.33], [6.15, 1.96, 8.63], [8.84, 2.74, 0.87], [2.82, 8.82, 8.81], [12.97, 5.51, 8.5], [13.13, 3.82, 6.33], [6.47, 1.91, 4.21], [5.41, 1.1, 14.9], [0.28, 14.89, 6.11], [12.17, 13.46, 5.7], [13.27, 12.21, 1.7], [10.53, 1.49, 4.45], [9.58, 0.49, 8.42], [13.54, 4.01, 13.59], [1.72, 3.57, 13.98], [1.42, 1.07, 0.16], [12.61, 1.43, 13.42], [8.95, 11.6, 6.51], [6.94, 9.88, 7.48], [11.52, 3.75, 10.13], [13.2, 10.77, 5.96], [5.33, 2.78, 11.36], [3.07, 0.33, 6.19], [7.88, 14.16, 6.52], [2.05, 0.62, 10.01], [4.66, 3.64, 14.19], [14.21, 2.83, 2.58], [3.36, 14.66, 13.67], [0.48, 2.84, 9.46], [2.01, 6.04, 7.21], [9.05, 4.88, 10.01], [8.39, 13.43, 2.11], [14.38, 12.73, 12.69], [1.16, 3.8, 5.82], [12.32, 0.74, 2.53], [2.6, 1.07, 3.52], [8.32, 4.25, 6.68]]}}, "density": {"method": "The volume that VASP's r²SCAN+rVV10 gave after the learned potential's quench.", "known_error": "It was about 4% under the measured density in 32 chalcogenide glasses and films.", "g_per_cm3": 4.84}, "thermal_conductivity": {"method": "Calculated by the harmonic theory of Allen and Feldman, in r²SCAN+rVV10 without spin, by our plane-wave PAW DFT code. That relaxed the cell's atoms again at its volume, to 0.003 eV/Å, and found its force constants by perturbation theory, at 300 eV and Γ. They were interpolated to 4×4×4 wavevectors, with the long-ranged forces of the Born charges. A mode's diffusivity sums its couplings to the others by the heat flux, and we gave that sum's delta function a Gaussian's standard deviation of 0.33 meV, which is four spacings of the lower half of the modes. The modes have Bose–Einstein statistics, and the structure is frozen at every temperature. Anharmonicity, the long free paths of sound waves, any electrons' heat and a film's interfaces are left out.", "known_error": "It usually reads low, and it failed its check on changes. For about 35 chalcogenide glasses and films at room temperature, it gave a median of about 0.75 of the measured value, and 0.6 to 1.15 for eight in ten. Most bulk selenides read about 0.7, as did Ge₂Sb₂Te₅, the best-measured film, while one laboratory's films and two Te-rich glasses mostly read high. It followed the changes among bulk Ge–Ga–Se glasses, but among like tellurides it did worse than assuming none. Other temperatures are unchecked, and many such glasses soften or crystallise below 600 K.", "at_300_k_w_per_m_k": 0.127, "along_x_y_and_z_at_300_k_w_per_m_k": [0.151, 0.113, 0.117], "by_temperature_w_per_m_k": {"100 K": 0.118, "150 K": 0.123, "200 K": 0.125, "250 K": 0.126, "300 K": 0.127, "400 K": 0.128, "500 K": 0.128, "600 K": 0.128}}, "dielectric_response": {"method": "Perturbation theory in r²SCAN+rVV10 by our DFT code, on one shifted k-point, with the ions' part from the harmonic modes at Γ. One soft mode can dominate that part in a cell.", "known_error": "These weren't checked against measurements, and defect levels in a quenched cell's gap can inflate them. In 99 chalcogenide cells the electronic constant was a median 6% above that of a method in VASP, and the static one 9%. In this cell, the program warned that the k-points may be too few for this response.", "electronic_dielectric_constant": 10.4, "static_dielectric_constant": 24.9, "mean_born_charges_e": {"Ge": 2.38, "Se": -1.39, "Te": -0.18}}, "run_times": ["r²SCAN+rVV10 relaxation, perturbation theory with a field and Allen–Feldman sums in our DFT code (100 atoms): 2,741 s on 16 vCPUs (AMD EPYC)."]}